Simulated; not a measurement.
{"formula": "La3TiSb5", "space_group": "P6_3/mcm", "property": "Mössbauer parameters", "of": {"nucleus": "121Sb"}, "method": {"name": "r²SCAN+rVV10", "program": "dft", "known_error": "In our tests its isomer shifts missed 16 measured ones by 0.5 mm/s on average, and its quadrupole couplings missed 83 measured ones of various elements, three of them Sb's, by 10% in the median."}, "notes": ["The parameters are for atoms at rest. Velocities are for the γ ray of 37.13 keV. The coupling is eQVzz, for the ground level's tabulated quadrupole moment Q of −543 mb (Stone, IAEA, INDC(NDS)-0833, 2021). A site's number counts its element's sites in the structure's order.", "The isomer shift is against InSb, from the density at the nucleus by a straight line that is fitted to the measured shifts of 16 sites. In our tests that line put InSb itself at +0.47 mm/s, and not at zero. How well it ranks similar crystals hasn't been tested.", "Spin–orbit coupling is left out, which can move the gradients at and beside Sb. In our tests it moved some heavy elements' by next to nothing, and Bi's in Bi₂Se₃ by over half."], "values": {"sites": {"Sb1": {"isomer_shift_mm_per_s": -0.08, "quadrupole_coupling_mm_per_s": -14.82, "Vzz_1e21_V_per_m2": 33.8, "asymmetry": 0, "Vzz_axis": "along c (towards a neighbouring Sb)"}, "Sb2": {"isomer_shift_mm_per_s": 0.56, "quadrupole_coupling_mm_per_s": -3.48, "Vzz_1e21_V_per_m2": 7.94, "asymmetry": 0.52, "Vzz_axis": "along c"}}, "mean_isomer_shift_mm_per_s": 0.31}, "structure": {"cell": {"a": 9.566, "c": 6.278}, "sites": [["La", "6g", 0.3819, 0, 0.25], ["Ti", "2b", 0, 0, 0], ["Sb", "4d", "1/3", "2/3", 0], ["Sb", "6g", 0.7518, 0, 0.25]], "relaxed_in": "r²SCAN+rVV10", "starting_structure": "a calculated one from the Materials Project"}, "ground_state": {"method": "r²SCAN+rVV10", "program": "dft", "energy_above_hull_meV_per_atom": 0, "magnetic_order": "none"}, "notes_on_the_results": {"notes": ["By Löwdin's projections, Sb1's valence shell holds 1.60 s and 3.57 p electrons, of which the p orbital along the axis of Vzz holds 0.97 electrons, and the two across it 1.30 each on average; Sb2's valence shell holds 1.58 s and 3.69 p electrons, of which the p orbital along the axis of Vzz holds 1.19 electrons, and the two across it 1.25 each on average. These counts move charge from anions to cations, so they compare only between sites with like neighbours, and to about 0.03 electron. In our tests such counts followed large changes of a gradient, but not always those of about 10%. In a few test crystals an s electron was worth about −19 mm/s of shift, and a p electron +1."]}, "run_times": {"this_property": ["r²SCAN+rVV10 single point with electric field gradients, 2 runs (18 atoms): 15 s (216 k-points) and 24 s (490 k-points) on 16 vCPUs (AMD EPYC).", "r²SCAN+rVV10 single point (18 atoms, 216 k-points): 33 s on 16 vCPUs (AMD EPYC).", "Together these used 19 vCPU-minutes."]}}